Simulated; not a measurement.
{"material": "amorphous SiO₂/largely crystalline HfO₂ with an oxide layer of 75% Ge and 25% B", "family": "dipole layers between amorphous silica and largely crystalline hafnia", "design": {"dopant": "Ge", "codopant": "B", "share": 25}, "added_cations_1e14_per_cm2": {"B": 1.81, "Ge": 5.44}, "method": "Learned potentials made this structure. NEP89 quenched the two films, and PET-MAD relaxed them, and then, with every mass set to 25 u, melted the middle of the stack at 5000 K, held it at 3200 K for 4.5 ps, cooled it to 1400 K in 9 ps and then to 100 K, and relaxed it. r²SCAN at 500 eV (PAW, Γ point, dipole correction) then relaxed it for up to 12 steps, towards 0.12 eV/Å. Atoms tagged 0 stayed where the potentials put them, and those tagged 2 moved as one body. The undoped stacks' and crystalline oxides' values were calculated beforehand in the DFT code, with the same PAW files. A threshold shift is the vacuum step of a blank, which is the same stack with a layer of HfO₂, less this stack's.", "check_against_measurements": "This method missed its check: for six elements, differences between mean shifts were 0.32 V off, where 0.25 was allowed and predicting no change gives 0.44. That supports a large change's direction, and not its size. The other quantities are unchecked. No measured shift was compared for B. No measured shift was compared for Ge.", "limits": "There is no silicon channel, gate metal or fixed charge, and the layer was put at the interface by hand. The potentials have no explicit long-range electrostatics. PET-MAD's energies favour large dipoles more than r²SCAN's do, so it probably exaggerates differences between layers. The slab's free faces can set its gap. The melt's height is fixed by an assumed volume for each oxide, which the added thickness mostly repeats.", "note": "This is one small glass. Its step scatters from glass to glass by 0.6 to 1.2 V, depending on the layer, so only the mean of many is a prediction. A state's shares are as the DFT code divides it among the atoms, and another division would give other shares.", "zero_of_the_shifts": "The blank only adds HfO₂ to HfO₂, which should shift nothing, yet its vacuum step lies 0.26 ± 0.05 V from that of the stack with no layer, for an unknown cause. So the zero of these shifts is unsure by about that much, and those from the blank were mostly more negative than the measured ones. This layer's mean shift is negative from the blank and positive from the stack with no layer, so the calculation doesn't show which way it moves a threshold.", "threshold_shift_of_all_cells_V": {"mean": -0.161, "standard_error": 0.087, "cells": 124, "mean_from_the_stack_with_no_layer": 0.099}, "r2SCAN": {"vacuum_step_hafnia_less_silica_eV": -1.771, "slab_gap_eV": 4.021, "highest_filled_state_shares": {"Si": 0.0, "O": 0.95, "Hf": 0.04, "Ge": 0.01, "B": 0.0}, "lowest_empty_state_shares": {"Si": 0.02, "O": 0.48, "Hf": 0.3, "Ge": 0.2, "B": 0.0}, "threshold_shift_V": -0.534, "largest_force_left_eV_per_angstrom": 0.109, "dopants": {"B": {"effective_coordination_number": 2.96, "oxygen_bond_angstrom": 1.37, "share_of_its_oxygens_on_Si": 0.2, "share_of_its_oxygens_on_Hf": 0.2}, "Ge": {"effective_coordination_number": 4.25, "oxygen_bond_angstrom": 1.769, "share_of_its_oxygens_on_Si": 0.39, "share_of_its_oxygens_on_Hf": 0.48}}, "Si_O_Si_bridges": 40, "oxygens_on_one_Si": 16, "O_O_bonds": 0}, "structure_from_the_learned_potentials": {"cell_angstrom": [10.5, 10.5, 29.0], "elements": "Si O Si Si Si O O Si O O Si O O O O O Si O Si O O O O Si O Si Si O O O O Si O O O Si Si Si O O O Si Si Si Si O Si O O O O O O Si O O Si O O O O O O O O O Si O O Si O O Hf Hf O O O O Hf O Hf O O O O O O O Hf O O O O Hf Hf O O O Hf Hf O O Hf Hf O O O Hf O O O O O O O Hf Hf O Hf O O O O O O O O Hf O Hf O Hf Hf O O Hf O Hf O Hf O Hf Hf O Ge O O Ge Ge O O O O O O O O O Ge O B O B O Ge O Ge", "tags": "00010100000110000111010101100011010000111011011010101100001101001110101121222121112211121121222212212221221122112221221111221112121121122122111111111111111111111111111", "positions_angstrom": [[4.517, 4.554, 6.161], [3.075, 4.313, 6.854], [4.161, 9.939, 6.178], [8.985, 6.026, 12.464], [8.043, 7.101, 6.244], [4.143, 0.764, 10.257], [4.951, 3.144, 5.504], [3.866, 0.668, 8.659], [1.1, 3.578, 8.521], [8.564, 9.489, 8.609], [5.426, 1.963, 6.521], [0.503, 0.521, 10.718], [9.962, 1.896, 12.668], [9.339, 2.092, 8.249], [1.422, 2.11, 6.414], [8.844, 5.83, 5.647], [1.598, 0.598, 6.994], [8.24, 6.068, 10.998], [3.725, 1.674, 11.551], [9.55, 8.924, 11.08], [9.036, 8.365, 6.306], [6.518, 9.048, 13.836], [6.899, 2.22, 7.087], [2.196, 1.817, 16.264], [2.257, 0.732, 8.473], [6.107, 9.803, 15.197], [8.379, 9.643, 10.205], [7.51, 6.721, 7.741], [4.508, 1.939, 7.875], [8.569, 0.456, 6.352], [6.178, 7.092, 17.698], [0.513, 9.534, 11.437], [5.689, 4.797, 7.268], [2.985, 3.017, 10.961], [2.621, 10.382, 5.958], [6.006, 6.187, 8.04], [9.541, 4.578, 6.362], [8.461, 1.982, 6.868], [5.625, 0.86, 14.774], [7.037, 8.779, 10.465], [1.58, 8.378, 10.965], [9.264, 9.726, 7.142], [6.534, 7.447, 13.515], [3.328, 9.65, 16.158], [1.624, 3.633, 6.968], [2.837, 0.795, 12.609], [1.871, 0.208, 13.776], [5.227, 0.574, 5.706], [7.174, 9.726, 16.369], [0.638, 4.596, 6.103], [5.661, 6.643, 14.572], [5.017, 7.252, 7.319], [0.699, 9.881, 13.022], [5.873, 2.206, 13.766], [9.304, 4.631, 7.996], [4.519, 5.859, 5.17], [5.155, 7.275, 5.693], [0.322, 10.137, 7.187], [1.544, 1.449, 14.816], [4.777, 9.087, 15.823], [6.736, 7.377, 5.309], [2.464, 9.588, 14.803], [4.384, 8.617, 5.271], [4.37, 9.854, 7.817], [0.01, 6.484, 12.301], [9.842, 3.081, 10.446], [9.779, 1.564, 11.084], [8.979, 3.137, 5.846], [3.938, 6.226, 16.825], [10.008, 3.449, 8.881], [8.417, 0.72, 10.683], [9.6, 2.735, 15.325], [3.663, 2.899, 22.31], [1.896, 5.548, 19.92], [8.906, 1.488, 21.825], [3.665, 1.526, 23.784], [1.916, 4.017, 22.008], [3.527, 0.788, 16.443], [0.164, 2.902, 22.305], [7.14, 0.067, 19.719], [9.116, 0.48, 19.695], [3.056, 3.187, 16.385], [5.411, 1.488, 21.824], [3.661, 6.786, 23.755], [0.359, 5.803, 16.289], [0.12, 8.032, 20.176], [3.135, 4.449, 12.782], [1.918, 9.273, 21.996], [5.15, 0.371, 19.832], [7.777, 5.448, 19.719], [7.163, 4.347, 23.829], [10.32, 5.463, 19.907], [3.66, 4.344, 23.83], [0.166, 8.156, 22.276], [5.411, 5.495, 23.394], [8.912, 4.014, 22.013], [0.632, 0.238, 19.837], [3.669, 9.582, 23.814], [8.916, 0.232, 23.402], [1.739, 9.116, 19.354], [5.411, 4.014, 22.018], [0.165, 4.347, 23.823], [7.166, 8.153, 22.28], [5.917, 5.752, 16.263], [0.162, 6.786, 23.748], [5.409, 6.742, 21.802], [3.645, 2.927, 20.247], [8.928, 3.862, 19.664], [5.42, 9.271, 21.999], [1.915, 6.746, 21.798], [3.101, 0.278, 19.591], [5.276, 9.213, 18.712], [7.16, 1.528, 23.786], [0.167, 9.584, 23.814], [0.165, 1.528, 23.775], [7.324, 8.856, 18.23], [3.667, 8.154, 22.278], [7.16, 6.787, 23.757], [5.152, 2.352, 16.554], [5.188, 1.888, 18.567], [8.991, 4.556, 13.143], [5.393, 3.378, 14.774], [8.907, 6.743, 21.799], [7.17, 9.583, 23.82], [3.33, 8.182, 20.173], [4.15, 5.585, 19.607], [9.008, 2.002, 18.423], [1.915, 5.495, 23.387], [7.119, 2.165, 16.487], [7.16, 2.9, 22.311], [0.138, 2.804, 20.268], [5.306, 3.88, 19.536], [8.913, 5.494, 23.389], [1.903, 4.055, 18.614], [7.634, 8.017, 20.126], [5.418, 0.232, 23.403], [1.919, 1.49, 21.823], [1.858, 1.957, 19.49], [8.916, 9.272, 21.997], [1.919, 0.232, 23.4], [7.877, 5.659, 15.856], [2.204, 5.192, 16.775], [4.246, 7.367, 18.48], [2.558, 5.298, 14.862], [8.992, 2.922, 13.678], [7.095, 3.043, 20.218], [8.964, 7.154, 18.024], [1.614, 6.756, 11.675], [6.806, 7.054, 10.726], [8.114, 7.035, 13.396], [5.063, 2.056, 12.388], [2.02, 6.748, 18.422], [5.538, 4.135, 17.531], [2.682, 6.79, 13.043], [2.113, 5.292, 10.774], [9.148, 9.695, 18.313], [1.293, 1.586, 17.554], [5.804, 6.161, 9.621], [8.695, 2.662, 16.814], [7.424, 2.254, 13.394], [2.826, 5.529, 13.598], [2.725, 8.959, 17.487], [2.754, 4.275, 11.487], [5.797, 7.093, 12.121], [9.254, 5.871, 16.857], [9.107, 4.223, 17.625], [8.994, 6.83, 19.871]]}, "structure_after_r2SCAN": {"cell_angstrom": [10.5, 10.5, 29.0], "elements": "Si O Si Si Si O O Si O O Si O O O O O Si O Si O O O O Si O Si Si O O O O Si O O O Si Si Si O O O Si Si Si Si O Si O O O O O O Si O O Si O O O O O O O O O Si O O Si O O Hf Hf O O O O Hf O Hf O O O O O O O Hf O O O O Hf Hf O O O Hf Hf O O Hf Hf O O O Hf O O O O O O O Hf Hf O Hf O O O O O O O O Hf O Hf O Hf Hf O O Hf O Hf O Hf O Hf Hf O Ge O O Ge Ge O O O O O O O O O Ge O B O B O Ge O Ge", "tags": "00010100000110000111010101100011010000111011011010101100001101001110101121222121112211121121222212212221221122112221221111221112121121122122111111111111111111111111111", "positions_angstrom": [[4.517, 4.554, 6.161], [3.075, 4.313, 6.854], [4.161, 9.939, 6.178], [8.905, 6.018, 12.53], [8.043, 7.101, 6.244], [4.101, 0.782, 10.275], [4.951, 3.144, 5.504], [3.866, 0.668, 8.659], [1.1, 3.578, 8.521], [8.564, 9.489, 8.609], [5.426, 1.963, 6.521], [0.46, 0.52, 10.775], [9.836, 1.884, 12.698], [9.339, 2.092, 8.249], [1.422, 2.11, 6.414], [8.844, 5.83, 5.647], [1.598, 0.598, 6.994], [8.155, 6.064, 11.07], [3.631, 1.639, 11.597], [9.502, 8.92, 11.09], [9.036, 8.365, 6.306], [6.468, 9.036, 13.946], [6.899, 2.22, 7.087], [2.092, 1.751, 16.34], [2.257, 0.732, 8.473], [6.016, 9.78, 15.297], [8.346, 9.642, 10.201], [7.51, 6.721, 7.741], [4.508, 1.939, 7.875], [8.569, 0.456, 6.352], [6.071, 6.999, 17.763], [0.453, 9.525, 11.485], [5.689, 4.797, 7.268], [2.86, 2.972, 11.026], [2.621, 10.382, 5.958], [6.006, 6.187, 8.04], [9.541, 4.578, 6.362], [8.461, 1.982, 6.868], [5.531, 0.834, 14.857], [6.998, 8.783, 10.452], [1.528, 8.364, 11.035], [9.264, 9.726, 7.142], [6.46, 7.444, 13.588], [3.225, 9.586, 16.229], [1.624, 3.633, 6.968], [2.754, 0.725, 12.641], [1.794, 0.16, 13.83], [5.227, 0.574, 5.706], [7.041, 9.701, 16.51], [0.638, 4.596, 6.103], [5.588, 6.63, 14.641], [5.017, 7.252, 7.319], [0.606, 9.854, 13.076], [5.751, 2.196, 13.856], [9.304, 4.631, 7.996], [4.519, 5.859, 5.17], [5.155, 7.275, 5.693], [0.322, 10.137, 7.187], [1.468, 1.396, 14.878], [4.682, 9.045, 15.894], [6.736, 7.377, 5.309], [2.372, 9.536, 14.864], [4.384, 8.617, 5.271], [4.37, 9.854, 7.817], [-0.075, 6.5, 12.373], [9.832, 3.076, 10.448], [9.727, 1.567, 11.104], [8.979, 3.137, 5.846], [3.833, 6.154, 16.915], [10.008, 3.449, 8.881], [8.376, 0.722, 10.671], [9.494, 2.7, 15.379], [3.549, 2.767, 22.42], [1.777, 5.486, 20.015], [8.792, 1.356, 21.935], [3.551, 1.395, 23.894], [1.802, 3.885, 22.118], [3.42, 0.725, 16.53], [0.05, 2.771, 22.415], [7.032, -0.045, 19.819], [9.012, 0.39, 19.77], [2.936, 3.129, 16.474], [5.298, 1.357, 21.934], [3.547, 6.655, 23.865], [0.244, 5.715, 16.415], [0.015, 7.907, 20.284], [2.875, 4.363, 12.882], [1.804, 9.142, 22.106], [5.049, 0.288, 19.933], [7.67, 5.332, 19.811], [7.05, 4.216, 23.939], [10.205, 5.345, 20.02], [3.546, 4.213, 23.94], [0.053, 8.025, 22.386], [5.298, 5.363, 23.504], [8.798, 3.882, 22.123], [0.53, 0.127, 19.92], [3.555, 9.451, 23.924], [8.802, 0.101, 23.512], [1.629, 9.013, 19.433], [5.297, 3.883, 22.128], [0.052, 4.215, 23.933], [7.052, 8.022, 22.39], [5.794, 5.671, 16.311], [0.049, 6.655, 23.858], [5.295, 6.61, 21.912], [3.551, 2.802, 20.351], [8.819, 3.748, 19.758], [5.307, 9.14, 22.109], [1.802, 6.615, 21.908], [2.998, 0.165, 19.669], [5.164, 9.107, 18.838], [7.047, 1.397, 23.896], [0.054, 9.453, 23.924], [0.051, 1.396, 23.885], [7.209, 8.759, 18.339], [3.554, 8.023, 22.388], [7.047, 6.655, 23.867], [5.051, 2.293, 16.655], [5.093, 1.789, 18.648], [8.932, 4.544, 13.203], [5.274, 3.361, 14.884], [8.794, 6.612, 21.909], [7.056, 9.452, 23.93], [3.202, 8.053, 20.275], [4.046, 5.486, 19.697], [8.91, 1.906, 18.481], [1.801, 5.363, 23.497], [7.018, 2.132, 16.566], [7.047, 2.769, 22.421], [0.02, 2.677, 20.369], [5.2, 3.786, 19.633], [8.799, 5.363, 23.499], [1.806, 3.969, 18.742], [7.519, 7.905, 20.234], [5.304, 0.101, 23.513], [1.805, 1.359, 21.933], [1.75, 1.857, 19.584], [8.802, 9.14, 22.107], [1.805, 0.101, 23.51], [7.762, 5.574, 15.942], [2.097, 5.118, 16.863], [4.151, 7.269, 18.576], [2.431, 5.29, 14.961], [8.885, 2.908, 13.728], [6.984, 2.927, 20.323], [8.849, 7.057, 18.127], [1.525, 6.737, 11.73], [6.746, 7.072, 10.768], [8.033, 7.016, 13.473], [4.935, 2.052, 12.48], [1.915, 6.663, 18.507], [5.415, 4.066, 17.634], [2.578, 6.741, 13.109], [1.989, 5.256, 10.833], [9.048, 9.586, 18.42], [1.192, 1.513, 17.633], [5.791, 6.178, 9.623], [8.605, 2.595, 16.88], [7.299, 2.282, 13.469], [2.657, 5.477, 13.678], [2.621, 8.881, 17.553], [2.579, 4.216, 11.56], [5.74, 7.151, 12.167], [9.131, 5.786, 16.953], [8.992, 4.143, 17.72], [8.878, 6.714, 19.975]]}, "run_times": ["melt and quench of 2 cells with the learned potential PET-MAD, 64 runs (167 atoms): 2,628 to 5,734 s each on 4 vCPUs (AMD EPYC, Intel Xeon).", "r²SCAN relaxation, 127 runs (167 atoms): 89 to 947 s each on 16 vCPUs (AMD EPYC, Intel Xeon).", "HSE06 single point, 4 runs (167 atoms): 550 to 1,149 s each on 16 vCPUs (AMD EPYC, Intel Xeon)."]}